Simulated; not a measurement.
{"formula": "TaCl4F", "space_group": "I-4", "property": "phonon spectrum", "method": {"name": "harmonic phonons by finite displacements in r²SCAN+rVV10", "program": "The DFT code for the forces and phonopy 4.13 for the interpolation, with our own scripts for the force constants and sums", "known_error": "In our tests of r²SCAN on insulators without moments, the highest optical frequency at Γ, without any longitudinal shift, was typically 1.3% from the measured one (91 crystals) and the entropy at 298 K 1.2% (62), with nine in ten within about 6 and 4%, but one soft polar mode was 30% too low."}, "notes": ["The force constants are from frozen waves at 4 distinct wavevectors, on a superlattice that is at least 15 Å across.", "The LO–TO splitting is from Born charges and ε∞ found by perturbation theory with r²SCAN.", "The optical frequencies at Γ are without the shift of the longitudinal modes.", "The sums over the modes are given whether or not the crystal survives to each temperature, and leave out anharmonicity and thermal expansion.", "The low modes, which move whole molecules or free atoms against one another, weren't tested against measurement.", "An instability between the calculated wavevectors could be missed, as could a weak one to a uniform strain.", "The Debye temperature is that of a Debye spectrum with the same mean frequency, and can lie far from the usual one, which rests on the sound waves.", "The dispersion's lines are in the reciprocal axes of the conventional cell, and run from Γ up to the wave that doubles the primitive cell. A point with * is interpolated, which is least sure for the lowest branches, and can make a real mode imaginary. At ζ = 0 the longitudinal modes have their shift for that direction.", "Wavevectors q are in the reciprocal axes of the conventional cell. After ≡ comes the shortest equivalent one.", "The values leave out spin–orbit coupling.", "The remaining notes are on the crystal's structure and ground state.", "In a crystal of molecules, the gap in r²SCAN+rVV10 was typically 35 to 45% narrower than by G₀W₀ in our tests."], "caution": "Some of these results are doubtful; see the notes after them.", "structure": {"cell": {"a": 12.496, "c": 7.98}, "sites": [["Ta", "8g", 0.0476, 0.227, 0.0314], ["Cl", "8g", 0.042, 0.1701, 0.3066], ["Cl", "8g", 0.0368, 0.2336, 0.743], ["Cl", "8g", 0.0604, 0.6299, 0.0709], ["Cl", "8g", 0.1921, 0.7085, 0.4519], ["F", "8g", 0.0825, 0.8751, 0.0085]], "relaxed_in": "r²SCAN+rVV10", "starting_structure": "a measured one from the Crystallography Open Database"}, "values": {"has_imaginary_modes": null, "highest_frequency_cm-1": 558, "optical_frequencies_at_gamma_cm-1": [30, 30, 34, 38, 43, 54, 54, 55, 60, 64, 64, 67, 73, 75, 86, 86, 102, 102, 103, 110, 110, 110, 116, 116, 121, 123, 135, 136, 136, 137, 148, 157, 157, 161, 166, 166, 167, 167, 174, 174, 179, 185, 217, 217, 271, 281, 282, 282, 292, 348, 351, 353, 353, 361, 361, 365, 370, 381, 383, 383, 383, 402, 402, 411, 424, 427, 505, 505, 545], "highest_longitudinal_frequency_at_gamma_cm-1": 546, "frequencies_at_zone_boundary_cm-1": {"q = (0, 0, 1) ≡ (1, 0, 0)": [9, 25, 27, 27, 33, 36, 36, 46, 50, 54, 57, 57, 61, 66, 66, 72, 82, 90, 90, 98, 98, 101, 102, 111, 111, 113, 118, 121, 122, 137, 144, 144, 149, 151, 154, 154, 162, 162, 166, 166, 169, 173, 173, 181, 186, 221, 221, 271, 282, 282, 282, 294, 348, 349, 354, 354, 360, 360, 374, 374, 384, 388, 388, 395, 408, 409, 409, 426, 428, 515, 515, 558], "q = (1/2, 0, 1/2)": [18, 23, 27, 30, 34, 34, 40, 45, 48, 54, 55, 58, 61, 66, 69, 76, 77, 89, 90, 100, 101, 103, 106, 110, 111, 114, 117, 119, 123, 136, 140, 141, 144, 148, 157, 157, 162, 163, 166, 166, 169, 173, 174, 179, 185, 218, 220, 271, 281, 283, 284, 297, 343, 350, 351, 358, 362, 368, 372, 376, 381, 387, 389, 402, 402, 410, 416, 423, 426, 505, 509, 547], "q = (1/2, 1/2, 0)": [22, 22, 24, 24, 28, 31, 38, 40, 45, 53, 55, 60, 61, 71, 71, 74, 74, 86, 90, 99, 101, 105, 106, 110, 114, 114, 116, 118, 120, 135, 141, 142, 147, 148, 154, 159, 161, 163, 165, 168, 168, 173, 174, 179, 185, 217, 227, 271, 282, 282, 282, 293, 348, 350, 353, 354, 360, 362, 368, 372, 377, 383, 388, 401, 406, 413, 413, 425, 427, 503, 535, 548]}, "dispersion_cm-1": {"(ζ, 0, 0)": {"ζ = 0": [0, 0, 0, 30, 30, 34, 37, 43, 54, 54, 55, 60, 64, 64, 67, 73, 75, 86, 86, 102, 103, 103, 110, 110, 114, 116, 116, 121, 123, 135, 136, 137, 146, 148, 157, 157, 161, 166, 166, 167, 167, 174, 174, 179, 185, 217, 227, 271, 281, 282, 282, 292, 348, 351, 353, 355, 361, 362, 365, 370, 381, 383, 383, 400, 402, 411, 421, 424, 427, 505, 537, 545], "ζ = 1/2*": [15, 17, 24, 25, 31, 35, 37, 43, 46, 54, 57, 57, 60, 67, 69, 75, 77, 88, 89, 99, 102, 103, 106, 110, 112, 115, 117, 118, 121, 136, 141, 142, 146, 149, 156, 157, 161, 164, 166, 167, 168, 173, 174, 180, 185, 219, 225, 271, 282, 282, 282, 293, 348, 350, 353, 354, 360, 361, 369, 372, 379, 385, 386, 401, 404, 410, 415, 426, 427, 509, 524, 553], "ζ = 1": [9, 25, 27, 27, 33, 36, 36, 46, 50, 54, 57, 57, 61, 66, 66, 72, 82, 90, 90, 98, 98, 101, 102, 111, 111, 113, 118, 121, 122, 137, 144, 144, 149, 151, 154, 154, 162, 162, 166, 166, 169, 173, 173, 181, 186, 221, 221, 271, 282, 282, 282, 294, 348, 349, 354, 354, 360, 360, 374, 374, 384, 388, 388, 395, 408, 409, 409, 426, 428, 515, 515, 558]}, "(ζ, ζ, 0)": {"ζ = 0": [0, 0, 0, 30, 30, 34, 37, 43, 54, 54, 55, 60, 64, 64, 67, 73, 75, 86, 86, 102, 103, 103, 110, 110, 114, 116, 116, 121, 123, 135, 136, 137, 146, 148, 157, 157, 161, 166, 166, 167, 167, 174, 174, 179, 185, 217, 227, 271, 281, 282, 282, 292, 348, 351, 353, 355, 361, 362, 365, 370, 381, 383, 383, 400, 402, 411, 421, 424, 427, 505, 537, 545], "ζ = 1/4*": [12, 13, 19, 28, 30, 33, 38, 42, 47, 53, 56, 58, 63, 67, 70, 73, 76, 86, 88, 100, 102, 104, 108, 110, 114, 115, 116, 119, 121, 135, 139, 139, 146, 148, 155, 158, 161, 165, 166, 167, 168, 174, 174, 179, 185, 217, 227, 271, 281, 282, 282, 293, 348, 350, 354, 354, 360, 362, 367, 371, 378, 382, 387, 401, 403, 411, 418, 426, 426, 504, 536, 546], "ζ = 1/2": [22, 22, 24, 24, 28, 31, 38, 40, 45, 53, 55, 60, 61, 71, 71, 74, 74, 86, 90, 99, 101, 105, 106, 110, 114, 114, 116, 118, 120, 135, 141, 142, 147, 148, 154, 159, 161, 163, 165, 168, 168, 173, 174, 179, 185, 217, 227, 271, 282, 282, 282, 293, 348, 350, 353, 354, 360, 362, 368, 372, 377, 383, 388, 401, 406, 413, 413, 425, 427, 503, 535, 548]}, "(0, 0, ζ)": {"ζ = 0": [0, 0, 0, 30, 30, 34, 37, 43, 54, 54, 55, 60, 64, 64, 67, 73, 75, 86, 86, 102, 102, 103, 110, 110, 111, 116, 116, 121, 123, 135, 136, 136, 137, 149, 157, 157, 162, 166, 166, 167, 168, 174, 174, 179, 185, 217, 217, 271, 281, 282, 282, 300, 348, 351, 353, 353, 361, 361, 365, 381, 383, 383, 383, 402, 402, 408, 412, 424, 427, 505, 505, 546], "ζ = 1/2*": [24, 24, 25, 31, 34, 34, 36, 47, 52, 56, 56, 59, 61, 65, 65, 69, 82, 89, 89, 101, 101, 102, 106, 111, 111, 115, 118, 120, 123, 136, 141, 141, 143, 150, 157, 157, 162, 164, 165, 165, 169, 173, 173, 180, 185, 219, 219, 271, 282, 283, 283, 298, 344, 351, 351, 359, 363, 368, 368, 379, 387, 387, 391, 400, 406, 406, 407, 425, 427, 506, 506, 548], "ζ = 1": [9, 25, 27, 27, 33, 36, 36, 46, 50, 54, 57, 57, 61, 66, 66, 72, 82, 90, 90, 98, 98, 101, 102, 111, 111, 113, 118, 121, 122, 137, 144, 144, 149, 151, 154, 154, 162, 162, 166, 166, 169, 173, 173, 181, 186, 221, 221, 271, 282, 282, 282, 294, 348, 349, 354, 354, 360, 360, 374, 374, 384, 388, 388, 395, 408, 409, 409, 426, 428, 515, 515, 558]}}, "density_of_states": {"bin_width_cm-1": 40, "percent_of_modes": [10, 14, 15, 11, 12, 3, 1, 6, 6, 10, 8, 0, 2, 2]}, "mean_frequency_cm-1": 203, "mean_frequency_by_element_cm-1": {"Ta": 154, "Cl": 189, "F": 306}, "debye_temperature_of_the_mean_frequency_K": 388, "widest_gap_cm-1": 75, "branch_groups": [{"branches": 19, "range_cm-1": [0, 91], "kinetic_energy_percent": {"Cl": 72, "Ta": 23}}, {"branches": 10, "range_cm-1": [98, 124], "kinetic_energy_percent": {"Cl": 76, "Ta": 21}}, {"branches": 16, "range_cm-1": [135, 186], "kinetic_energy_percent": {"Cl": 75, "Ta": 18}}, {"branches": 2, "range_cm-1": [217, 227], "kinetic_energy_percent": {"F": 81, "Cl": 10}}, {"branches": 1, "range_cm-1": [271, 271], "kinetic_energy_percent": {"F": 84, "Cl": 16}}, {"branches": 3, "range_cm-1": [281, 284], "kinetic_energy_percent": {"F": 83, "Cl": 11}}, {"branches": 1, "range_cm-1": [292, 300], "kinetic_energy_percent": {"F": 82, "Cl": 12}}, {"branches": 17, "range_cm-1": [343, 428], "kinetic_energy_percent": {"Cl": 78, "Ta": 13}}, {"branches": 2, "range_cm-1": [503, 537], "kinetic_energy_percent": {"F": 81, "Cl": 18}}, {"branches": 1, "range_cm-1": [545, 558], "kinetic_energy_percent": {"F": 85, "Cl": 15}}], "zero_point_energy_meV_per_atom": 37.7, "vibrational_free_energy_meV_per_atom": {"50 K": 36, "100 K": 31, "200 K": 10, "298 K": -21, "600 K": -158, "1000 K": -398}, "vibrational_entropy_J_per_K_mol_atoms": {"50 K": 6.3, "100 K": 14.1, "200 K": 26.1, "298 K": 34.7, "600 K": 51.1, "1000 K": 63.6}, "isochoric_heat_capacity_J_per_K_mol_atoms": {"50 K": 8.3, "100 K": 14.3, "200 K": 20.2, "298 K": 22.4, "600 K": 24.2, "1000 K": 24.7}, "isochoric_specific_heat_at_298_K_J_per_g_K": 0.393, "mean_on_site_force_constant_N_per_m": {"Ta": 422, "Cl": 112, "F": 127}, "rms_displacement_along_one_axis_at_298_K_Å": null, "rms_displacement_along_one_axis_at_0_K_Å": null, "rms_displacement_by_axis_at_298_K_Å": null}, "ground_state": {"method": "r²SCAN+rVV10", "program": "dft", "energy_above_hull_meV_per_atom": 0, "magnetic_order": "none"}, "notes_on_the_results": {"notes": ["The mode of 9 cm⁻¹ at the zone-boundary point q = (0, 0, 1) ≡ (1, 0, 0) is within the calculation's noise of zero, and so might be imaginary.", "The zone's boundary is listed only where a wave doubles the cell. The softest mode there has 68% of its kinetic energy on Cl and 31% on Ta. Cl moves furthest.", "A mode at Γ or on the zone's boundary is too soft, beside the calculation's noise, to be sure of its frequency or that it's real, so the displacements are unsettled and may be far off, and the sums at 50 to 200 K are less sure than the rest.", "The remaining notes are on the crystal's structure and ground state.", "The crystal's relaxation moved far from the starting structure."]}, "run_times": {"this_property": ["r²SCAN+rVV10 single point (24 atoms, 32 k-points): 38 s on 4 vCPUs (Intel Xeon).", "r²SCAN+rVV10 single point, 162 runs: from 8 s (24 atoms, 32 k-points) to 75 s (48 atoms, 16 k-points) on 16 vCPUs, summing to 91 min.", "r²SCAN DFPT permittivity and Born charges with their ground state (24 atoms, 3×3×3 k-mesh, further k-points of its own for the field's response): 32 s on 16 vCPUs (Intel Xeon).", "phonopy, phonon spectrum and thermal properties from given force constants (24 atoms): 9 s on 4 vCPUs (AMD EPYC).", "phonopy, phonon density of states from given force constants (24 atoms): 4 s on 4 vCPUs (AMD EPYC).", "phonopy, phonon dispersion from given force constants (24 atoms): 1 s on 4 vCPUs (AMD EPYC).", "Together these used 25 vCPU-hours."]}}